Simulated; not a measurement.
{"formula": "ZrZn", "space_group": "Pm-3m", "property": "magnetic ground state among collinear orders", "method": {"name": "r²SCAN", "program": "dft", "known_error": "On metals with no moment on V to Ni or in an f shell in our tests, it told rightly whether a magnet has a net moment or is an antiferromagnet in 4 of 7, gave moments to 7 of 18 that have no magnetic order, and made weak magnets' moments several times too large. Its competing phases and elements may have used any of our builds. Put on one zero, their energies agreed within 0.13 meV per atom in nine of ten, but about one magnetic run in fifty ended in another state."}, "values": {"magnetic_order": "none", "kind_of_order_is_decided_in_this_method": true, "net_moment_μB_per_formula_unit": 0.0}, "structure": {"cell": {"a": 3.323}, "sites": [["Zr", "1a", 0, 0, 0], ["Zn", "1b", 0.5, 0.5, 0.5]], "relaxed_in": "r²SCAN", "starting_structure": "a calculated one from the Open Quantum Materials Database"}, "ground_state": {"method": "r²SCAN", "program": "dft", "energy_above_hull_meV_per_atom": 0}, "notes_on_the_results": {"notes": ["The crystal's relaxation began in space group P4/mmm with 2 atoms in the primitive cell, and ended within 0.03 Å of the higher symmetry of space group Pm-3m.", "No lower state came from starting with parallel or opposed spins."]}}